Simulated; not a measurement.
{"formula": "Sb2Te3", "space_group": "R-3m", "property": "point defect", "of": {"defect": "Te on Sb's site"}, "method": {"name": "HSE06 supercell at one k-point, with the atoms relaxed from where r²SCAN+rVV10 left them after a search in PBEsol, and corrected for its size, with r²SCAN+rVV10's changes of energy in a larger supercell of 95 atoms", "program": "VASP 6.6.1, with our DFT code for the band gap and the permittivities, and pydefect 0.10.1 for the correction", "known_error": "This sort of defect wasn't checked systematically, but donors' levels deeper than 0.1 eV were 0.3 eV from measured ones on average, and anion vacancies' 0.5 eV; those tests had no larger supercell and no relaxation in the hybrid."}, "notes": ["Only the nearest neighbours are listed, so longer bonds may be left out.", "The remaining notes are on the crystal's structure and ground state.", "The ground state's two gaps alone don't show whether spin–orbit coupling has inverted the bands.", "Without spin–orbit coupling, a narrow gap in r²SCAN+rVV10 of a compound of Sb, Te, Hg or Tl can be too wide as well as too narrow.", "With spin–orbit coupling a gap in r²SCAN+rVV10 is usually too narrow, unless the bands are inverted, so it needn't be nearer the real one than the gap without."], "caution": "Some of these results are doubtful; see the notes after them.", "values": {"host_band_gap_eV": 0.45, "stable_charges": [1, -1], "further_charges_may_be_stable": true, "transition_levels": [{"charges": "+1/-1", "above_valence_band_eV": 0.09, "below_conduction_band_eV": 0.35}]}, "structure": {"cell": {"a": 4.284, "c": 30.999}, "sites": [["Sb", "6c", 0, 0, 0.3971], ["Te", "3a", 0, 0, 0], ["Te", "6c", 0, 0, 0.2148]], "relaxed_in": "r²SCAN+rVV10", "starting_structure": "a measured one from the Crystallography Open Database"}, "ground_state": {"method": "r²SCAN+rVV10", "program": "our DFT code", "energy_above_hull_meV_per_atom": 0, "magnetic_order": "none"}, "notes_on_the_results": {"notes": ["Charges from +1 to −1 were calculated, in a supercell of 50 atoms whose images lie 11.3 Å apart. There, at one mean-value k-point, away from Γ, VASP relaxed 14 defect structures with PBEsol, and then, with r²SCAN+rVV10, the best at each charge that the defect held. A relaxation stops, often at its first step in the second functional, once it is predicted to gain under 4 meV more in the first or 8 meV in the second, and that gain is counted. One that runs out of steps may have up to 50 meV left. The size correction (after Kumagai and Oba) uses a static permittivity of 26 to over 200 by axis, from our DFT code's perturbation theory with r²SCAN. That functional gives this crystal a direct gap of only 0.31 eV, so the permittivity is a rough one, from a coarse k-mesh that avoids the points of high symmetry.", "VASP then relaxed the perfect cell and three of the defect's structures in HSE06, on the same lattice but without dispersion forces. The perfect cell's atoms moved by up to 0.06 Å, which gained 0.09 eV, and the defect's structures were given the same moves beforehand. The valence-band top is the perfect cell's highest level, moved by r²SCAN's step from its k-point to the true top. The gap of 0.45 eV is HSE06's by our DFT code on r²SCAN's structure, plus the 0.01 eV by which relaxing widened it at the cell's k-point. These values leave out spin–orbit coupling, which narrows the ground state's gap by 0.20 eV.", "With r²SCAN+rVV10, VASP also relaxed the states that are stable or nearly so in a larger supercell, of 95 atoms whose images lie 14.9 Å apart, and corrected them likewise. That changed their energies by +0.03 eV at +1, +0.07 eV at 0 and −0.05 eV at −1. HSE06 wasn't run in that cell, and its energies at those charges are given the same changes.", "As the Fermi level rises through the gap, the defect's charge goes from +1 to −1. (+1/−1) lies 0.09 eV above the valence-band top and 0.35 eV below the conduction-band bottom. It takes more than one electron at once, but there the charge 0 lies 0.09 eV higher by a hydrogen-like estimate, so near that a negative U isn't shown.", "Counting from the valence-band top, the study from r²SCAN+rVV10's energies, in HSE06's gap of 0.44 eV on r²SCAN's structure, has (+1/−1) at 0.11 eV.", "At a charge of +1, it has 6 Te at 2.95 to 3.10 Å, where Sb had 6 Te at 2.98 to 3.15 Å. At a charge of −1, it has 3 Te at 2.87 to 2.93 Å, where Sb had 6 Te at 2.98 to 3.15 Å, and lies 1.5 Å off the site.", "The defect's own relaxation in HSE06 gained 0.01 eV at +1, 0.02 eV at 0 and 0.04 eV at −1.", "The level (+1/−1) lies so near the valence-band top that the charge +1 may not be stable.", "The remaining notes are on the crystal's structure and ground state.", "Learned potentials relaxed some other structures of this formula and put them higher, and DFT didn't calculate them, so one may still be lower."]}, "run_times": {"this_property": ["Our DFT code, r²SCAN single point, 2 runs (5 atoms): 3 s (64 k-points) and 5 s (338 k-points) on 4 vCPUs (AMD EPYC 9R45).", "Our DFT code, r²SCAN single point with band energies (5 atoms, 169 k-points, bands at 88 k-points): 3 s on 16 vCPUs (Intel Xeon).", "Our DFT code, r²SCAN single point with band energies, 4 runs (5 atoms): from 3 s (121 k-points, bands at 4 k-points) to 5 s (169 k-points, bands at 23 k-points) on 4 vCPUs, summing to 16 s.", "Our DFT code, HSE06 single point with band energies (5 atoms, 100 k-points, bands at 8 k-points): 64 s on 16 vCPUs (AMD EPYC).", "Our DFT code, r²SCAN DFPT permittivity and Born charges with their ground state (5 atoms, 50 k-points): 73 s on 4 vCPUs (AMD EPYC).", "Our DFT code, r²SCAN DFPT Γ-point phonons with their ground state (5 atoms, 50 k-points): 2.5 min on 4 vCPUs (AMD EPYC).", "pydefect, finite-size charge corrections, 16 runs: 2 to 3 s each on 4 vCPUs, summing to 42 s.", "Its runs, timed or not, include those on the perfect crystal, and the semilocal search for the defect's structures."]}}